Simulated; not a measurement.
{"formula": "Fe4Au", "space_group": "I4/m", "property": "plasma frequency and Fermi velocity", "method": {"name": "r²SCAN", "program": "The DFT code and BoltzTraP2 26.3.1", "known_error": "In our tests on 28 metals, its plasma frequencies missed the measured ones by 13% in the median and were mostly too high, most of all in the magnets Fe and FeSn, at 1.7 and 2.6 times the measured."}, "notes": ["BoltzTraP2 interpolated the bands from 404 irreducible k-points. The sums over the Fermi surface are at 300 K, without spin–orbit coupling. The plasma frequency is Drude's, unscreened. All electrons are taken to have one mean free path λ, which isn't calculated. Correlations that make electrons heavier are left out.", "These are the figures of the magnetic order that is given, and can change much with that order.", "The remaining notes are on the crystal's structure and ground state.", "r²SCAN puts the magnetic metals Cr, Fe and Co too low in energy beside many of their compounds, so one that has been made can seem unstable, most of all where that element is among its competing phases.", "r²SCAN can give a metal moments that are too large, or that the real one lacks, and can choose the wrong order."], "structure": {"cell": {"a": 6.496, "c": 3.105}, "sites": [["Fe", "8h", 0.1849, 0.3935, 0], ["Au", "2a", 0, 0, 0]], "relaxed_in": "r²SCAN", "starting_structure": "a calculated one from the Alexandria database"}, "values": {"plasma_frequency_eV": 6.25, "rms_fermi_velocity_1e5_m_per_s": 5.61, "resistivity_times_mean_free_path_1e-16_ohm_m2": 9.51, "lowest_plasma_frequency_eV": 6.25, "highest_plasma_frequency_eV": 6.26, "resistivity_times_mean_free_path_along_best_axis_1e-16_ohm_m2": 8.78, "resistivity_times_mean_free_path_along_worst_axis_1e-16_ohm_m2": 9.93, "spin_polarisation_of_current_percent": 69}, "ground_state": {"method": "r²SCAN", "program": "dft", "energy_above_hull_meV_per_atom": 40, "magnetic_order": "ferromagnetic"}, "notes_on_the_results": {"notes": ["The plasma frequency is 6.25 eV in the ab plane and 6.26 along c, with a root mean square of 6.25.", "The resistivity times λ is 9.93 × 10⁻¹⁶ Ω m² in the ab plane and 8.78 along c, with a harmonic mean of 9.51.", "The mean plasma frequency is 5.74 eV for the majority spin and 2.47 eV for the minority spin, which add in squares. In these sums the two spins have 0.13 and 0.49 states per eV and atom, with root-mean-square velocities of 11.1 and 2.50 × 10⁵ m/s. With one relaxation time, the current's spin polarisation is 69%, in favour of the majority spin."]}, "run_times": {"this_property": ["r²SCAN single point with band energies, 3 runs (5 atoms, 1,280 k-points, spin-polarised): from 12 s (bands at 404 k-points) to 20 s (bands at 320 k-points) on 16 vCPUs, summing to 47 s.", "BoltzTraP2, band interpolation and Boltzmann transport, 2 runs (5 atoms, 9 bands): 23 s (143 irreducible k-points) and 24 s (404 irreducible k-points) on 4 vCPUs (Intel Xeon).", "Together these used 16 vCPU-minutes."]}}